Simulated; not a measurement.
{"reaction": "BH2(NEt2) → BH(NEt2) + H", "what": "Loss of H from (diethylamino)borane as a radical, in the gas", "ligands": {"NEt2": "diethylamido"}, "about": "Each species is calculated as one uncharged molecule in vacuum, in its lowest form found, whatever its form in a real solid, liquid or vapour. Molecules are chosen to fill series, and some have never been made.", "series": ["Loss of H from MH2(NEt2) as a radical, in the gas", "Loss of X from B(NEt2)X2 as a radical, in the gas", "Loss of H from BH2Z as a radical, in the gas"], "method": {"program": "The DFT code, in Gaussian basis sets, with all electrons and scalar relativity (X2C).", "structures": "Shapes, conformers and spins were searched with the learned potential OrbMol-v2. The lowest few of each spin were then relaxed in PBE0-D3(BJ), which also gave the harmonic vibrations. That used x2c-TZVPPall on C and H, and the energies' basis on other atoms.", "energies": "Single points on those structures, each with a search for lower electronic states, in x2c-TZVPPall (quadruple zeta from K on) with added diffuse functions, and with no counterpoise correction. Open shells are unrestricted, and so is a singlet where that lowers it. Each species has the spin that is lowest in ωB97M-V, which is the main method. ωB97M(2) is a double hybrid.", "CCSD(T)": "On restricted Hartree–Fock orbitals, in x2c-TZVPPall, plus MP2's change on going to x2c-QZVPPall with added diffuse functions. Hf to Hg instead have cc-pwCVTZ-PP and cc-pwCVQZ-PP, with core potentials. The valence is correlated, with any shells just under it, and the rest is frozen. It isn't extrapolated to a complete basis.", "thermal_terms": "An ideal gas at 1 bar, of rigid rotors with PBE0-D3(BJ)'s unscaled harmonic vibrations. The entropy of modes under about 100 cm⁻¹ is damped by Grimme's formula. Only one conformer counts, so entropies and free energies of floppy molecules are rough. All the methods share these terms, and the spin–orbit shift.", "charges_and_bond_orders": "Intrinsic charges and spin populations come from the DFT code's own form of intrinsic atomic orbitals, and bond orders are Wiberg–Mayer indices in similar orbitals.", "spin_orbit_coupling": "Only degenerate radicals' first-order lowering is counted, from their PBE0 orbitals, or for a free atom from the DFT code's built-in PBE atom."}, "check_against_measurements": "This reaction counts as unchecked, as the check had too few cases like it. On 36 measured main-group bond enthalpies (nearly all to H, halogens or alkyls, and none of them to Ga or In), ωB97M-V is off by a mean of 10 kJ/mol (3.1%), and passes the marks that were set beforehand.", "check_of_the_search": "Of 139 random reactions that were searched again, with 2.5 times the effort and other random starts, 0 of 263 species and 2 of 32 saddles came out over 4 kJ/mol lower. The largest fall in a barrier was 41 kJ/mol (13%). The reaction enthalpies moved by a mean of 0.1 kJ/mol (0.04%). That leaves out 1 whose repeat hadn't ended.", "products_less_reactants": {"enthalpy_at_298_K_kJ_per_mol": {"ωB97M-V": 449.7, "PBE0-D3(BJ)": 425.8, "r²SCAN-D4": 422.0, "ωB97M(2)": 445.7, "CCSD(T)": 443.6}, "agreement": "The 5 values agree on its sign. They span 28 kJ/mol, or 6% of ωB97M-V's.", "its_parts_kJ_per_mol": {"ωB97M-V electronic energy": 472.5, "spin–orbit shift": 0.0, "PBE0-D3(BJ) zero-point energy": -28.8, "heating to 298 K": 6.0}, "PBE0-D3(BJ)_entropy_at_298_K_J_per_mol_K": 125, "ωB97M-V_Gibbs_energy_at_1_bar_kJ_per_mol": {"298 K": 412, "500 K": 386, "700 K": 359}, "D3(BJ)_dispersion's_part_of_PBE0's_value_kJ_per_mol": 0.6}, "the_broken_bond_in_PBE0-D3(BJ)": {"ligand": "H", "distances_Å": {"B–H": 1.198}, "bond_order": 0.98, "relaxed_force_constant_N_per_m": 367, "ligand's_intrinsic_charge_e": 0.0, "ligand's_Bader_charge_e": -0.64, "electronic_energy_to_part_the_unrelaxed_fragments_kJ_per_mol": 450, "their_relaxation_afterwards_kJ_per_mol": {"the rest": -2, "the ligand": 0}}, "ceilings_on_the_rate": {"method": "A rough ceiling, as no path was searched: the equilibrium constant, times the rate at which the two products would rejoin if every collision of hard spheres 5 Å across did so, and at most kT/h. A barrier to rejoining, a change of spin or the need to line up makes the real rate lower, perhaps by powers of ten. It's the forward rate alone, in the high-pressure limit, so a small molecule at a reactor's pressure can be far slower, and a surface far faster. The rates aren't checked against measurements, and an error of 10 kJ/mol changes one 8-fold at 300 °C. The methods share their entropies, whose error can be tenfold too, and isn't in the spread.", "200 °C": {"log10_of_the_rate_per_s": {"ωB97M-V": -32.4, "PBE0-D3(BJ)": -29.8, "r²SCAN-D4": -29.4, "ωB97M(2)": -32.0, "CCSD(T)": -31.8}, "spread_across_methods_in_powers_of_ten": 3.1, "in_ωB97M-V": {"set_by": "the products' parting", "ΔH_kJ_per_mol": 452, "log10_of_the_prefactor_of_exp(−ΔH/RT)_per_s": 17.5}}, "300 °C": {"log10_of_the_rate_per_s": {"ωB97M-V": -23.8, "PBE0-D3(BJ)": -21.6, "r²SCAN-D4": -21.2, "ωB97M(2)": -23.4, "CCSD(T)": -23.2}, "spread_across_methods_in_powers_of_ten": 2.5, "in_ωB97M-V": {"set_by": "the products' parting", "ΔH_kJ_per_mol": 454, "log10_of_the_prefactor_of_exp(−ΔH/RT)_per_s": 17.6}}, "400 °C": {"log10_of_the_rate_per_s": {"ωB97M-V": -17.6, "PBE0-D3(BJ)": -15.8, "r²SCAN-D4": -15.5, "ωB97M(2)": -17.3, "CCSD(T)": -17.2}, "spread_across_methods_in_powers_of_ten": 2.1, "in_ωB97M-V": {"set_by": "the products' parting", "ΔH_kJ_per_mol": 455, "log10_of_the_prefactor_of_exp(−ΔH/RT)_per_s": 17.6}}}, "species": [{"species": "BH2(NEt2)", "name": "(diethylamino)borane", "formula": "C4H12BN", "spin": "singlet", "starts_relaxed": {"by the learned potential": 32, "by DFT, until clearly higher": 3}, "in_PBE0-D3(BJ)": {"bonds_to_the_centre": [{"ligand": "H", "count": 2, "distances_Å": {"B–H": 1.198}, "bond_order": 0.98, "relaxed_force_constant_N_per_m": 367, "ligand's_intrinsic_charge_e": 0.0}, {"ligand": "NEt2", "count": 1, "distances_Å": {"B–N": 1.384}, "bond_order": 1.46, "relaxed_force_constant_N_per_m": 687, "ligand's_intrinsic_charge_e": 0.05}], "angles_degrees": {"H–B–H": [122], "H–B–N": [119]}, "centre's_charge_e": {"intrinsic": -0.05, "Bader": 1.97}, "dipole_moment_D": 2.06, "highest_filled_level_eV": -7.33, "orbital_gap_eV": 7.13, "zero_point_energy_kJ_per_mol": 425.1, "entropy_at_298_K_J_per_mol_K": 354, "strongest_harmonic_infrared_bands_[cm⁻¹,km/mol]": [[1526, 86], [2561, 121], [2640, 145], [3053, 68], [3130, 81]], "atoms_Å": "B 0.000 0.000 0.000; H 1.119 0.180 0.386; H -0.299 0.118 -1.154; C -2.672 -2.111 0.461; C -2.351 -0.627 0.521; N -0.977 -0.355 0.914; C -0.704 -0.482 2.338; C -1.184 0.711 3.146; H -2.034 -2.608 -0.272; H -2.523 -2.599 1.425; H -3.713 -2.263 0.171; H -2.510 -0.177 -0.459; H -3.034 -0.127 1.214; H -1.168 -1.399 2.716; H 0.372 -0.599 2.459; H -2.261 0.862 3.049; H -0.683 1.621 2.814; H -0.966 0.564 4.206"}}, {"species": "BH(NEt2)", "name": "(diethylamido)hydridoboron", "formula": "C4H11BN", "spin": "doublet", "⟨S²⟩_in_ωB97M-V": 0.753, "starts_relaxed": {"by the learned potential": 32, "by DFT, until clearly higher": 3}, "in_PBE0-D3(BJ)": {"bonds_to_the_centre": [{"ligand": "H", "count": 1, "distances_Å": {"B–H": 1.197}, "bond_order": 0.98, "relaxed_force_constant_N_per_m": 365, "ligand's_intrinsic_charge_e": 0.01}, {"ligand": "NEt2", "count": 1, "distances_Å": {"B–N": 1.373}, "bond_order": 1.48, "relaxed_force_constant_N_per_m": 702, "ligand's_intrinsic_charge_e": 0.04}], "angles_degrees": {"H–B–N": [125]}, "centre's_charge_e": {"intrinsic": -0.05, "Bader": 1.37}, "centre's_intrinsic_spin_population": 1.0, "dipole_moment_D": 2.49, "highest_filled_level_eV": -5.18, "orbital_gap_eV": 4.47, "zero_point_energy_kJ_per_mol": 396.4, "entropy_at_298_K_J_per_mol_K": 365, "strongest_harmonic_infrared_bands_[cm⁻¹,km/mol]": [[1217, 48], [1516, 55], [2606, 118], [3054, 66], [3130, 70]], "atoms_Å": "B 0.000 0.000 0.000; H 0.147 0.755 0.917; C 1.188 -2.752 1.676; C 1.698 -1.637 0.782; N 0.699 -1.169 -0.176; C 0.491 -2.029 -1.335; C 1.590 -1.902 -2.374; H 1.970 -3.070 2.369; H 0.881 -3.627 1.101; H 0.331 -2.411 2.259; H 1.997 -0.783 1.390; H 2.589 -1.967 0.239; H -0.468 -1.755 -1.775; H 0.405 -3.068 -1.002; H 1.643 -0.878 -2.746; H 1.390 -2.565 -3.219; H 2.568 -2.169 -1.970"}}, {"species": "H", "name": "hydrogen atom", "formula": "H", "smiles": "[H]", "spin": "doublet", "⟨S²⟩_in_ωB97M-V": 0.75}], "run_times": ["search over shapes, conformers and spins, with the learned potential OrbMol-v2, 2 runs (17 to 18 atoms): 51 to 71 s each on 4 vCPUs (AMD EPYC).", "PBE0-D3(BJ) relaxations and vibrations, in the DFT code, 2 runs (17 to 18 atoms): 101 to 162 s each on 8 vCPUs (AMD EPYC).", "single points in four functionals, with PBE0's charges and bond orders, in the DFT code, 2 runs (17 to 18 atoms): 66 to 72 s each on 8 vCPUs (AMD EPYC).", "PBE0-D3(BJ) relaxations and vibrations, in the DFT code (1 atoms): 4 s on 4 vCPUs (Intel Xeon).", "single points in four functionals, with PBE0's charges and bond orders, in the DFT code (1 atoms): 7 s on 4 vCPUs (Intel Xeon).", "CCSD(T) in a triple-zeta basis, and MP2 in a quadruple-zeta one, in the DFT code, 2 runs (17 to 18 atoms): 96 to 598 s each on 16 vCPUs (AMD EPYC).", "CCSD(T) in a triple-zeta basis, and MP2 in a quadruple-zeta one, in the DFT code (1 atoms): 2 s on 4 vCPUs (AMD EPYC).", "PBE0-D3(BJ) single points of the two unrelaxed fragments, in the DFT code (17 atoms): 8 s on 4 vCPUs (AMD EPYC)."]}